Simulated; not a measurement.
{"formula": "AgTiF6", "space_group": "P-1", "property": "electronic permittivity and Born charges", "method": {"name": "HSE06 perturbation theory, with the ions held, on the structure from r²SCAN, in its magnetic order", "program": "dft", "known_error": "In our tests of HSE06 on 15 magnetic insulators, beside four in which it gave no value or didn't finish, the electronic permittivity was typically 6% from the measured one, and no crystal's mean error was much over 10%, except in two compounds of Eu, whose values were 20 and 51% too high, but no tested crystal had a moment on a 4d or 5d metal."}, "notes": ["The indices and the reflectance, at normal incidence, hold well below the gap and above the vibrations, and the polarisability is by Clausius and Mossotti's relation. A single permittivity is a mean over directions, and the single index and the reflectance follow from the mean electronic permittivity. The principal indices are listed lowest first, and the birefringence is their spread.", "Tensors have x along a and y in the plane of a and b, and a Born tensor is that of the atom at its site's listed position, with a row for each direction of the field. An element's sites are numbered in the structure's order.", "The structure's stability wasn't tested in HSE06.", "The remaining notes are on the crystal's structure and ground state.", "r²SCAN can choose the wrong magnetic order, or give one to a crystal that really has none."], "caution": "Some of these results are doubtful; see the notes after them.", "values": {"electronic_permittivity": 2.73, "refractive_index": 1.65, "principal_refractive_indices": [1.543, 1.69, 1.716], "birefringence": 0.172, "reflectance_below_the_gap": 0.06, "electronic_polarisability_Å3_per_formula_unit": 9.66, "electronic_permittivity_tensor": [[2.83, -0.1, 0.07], [-0.1, 2.5, 0.19], [0.07, 0.19, 2.85]], "born_charges_e": [{"site": "Ag", "mean": 2.58, "tensor": [[2.73, -0.49, 0.11], [0.1, 2.17, 0.34], [0.15, 0.35, 2.84]]}, {"site": "Ti", "mean": 5.13, "tensor": [[5.27, 0.8, 0.12], [-0.76, 4.72, 0.27], [-0.17, 0.3, 5.4]]}, {"site": "F1", "mean": -1.32, "tensor": [[-1.73, 0.27, 1.01], [0.47, -0.75, -0.45], [1.06, -0.34, -1.46]]}, {"site": "F2", "mean": -1.23, "tensor": [[-0.85, 0.24, -0.26], [0.34, -1.62, 0.74], [-0.24, 0.71, -1.23]]}, {"site": "F3", "mean": -1.31, "tensor": [[-1.41, -0.67, -0.86], [-0.48, -1.07, -0.6], [-0.81, -0.7, -1.44]]}]}, "structure": {"cell": {"a": 5.07, "b": 5.2, "c": 5.788, "alpha": 93.59, "beta": 116.8, "gamma": 119.23}, "sites": [["Ag", "1a", 0, 0, 0], ["Ti", "1g", 0, 0.5, 0.5], ["F", "2i", 0.1271, 0.3988, 0.2635], ["F", "2i", 0.1506, 0.2946, 0.7118], ["F", "2i", 0.474, 0.8818, 0.7291]], "relaxed_in": "r²SCAN", "starting_structure": "a measured one from the Crystallography Open Database"}, "ground_state": {"method": "r²SCAN", "program": "dft", "energy_above_hull_meV_per_atom": 0, "magnetic_order": "antiferromagnetic"}, "notes_on_the_results": {"notes": ["Where the gap without exact exchange is narrow or closed, as it is here, HSE06's electronic permittivity can be far off.", "The remaining notes are on the crystal's structure and ground state.", "Without a U, the gap in r²SCAN of a compound with moments on an open d shell can be several times too narrow."]}, "run_times": {"this_property": ["HSE06 single point (16 atoms, 40 k-points, spin-polarised): 44 s on 16 vCPUs (AMD EPYC).", "HSE06 DFPT permittivity and Born charges with their ground state (16 atoms, 40 k-points, 48-point k-mesh for the field's response in a reduced basis, 18-point k-mesh for the exact exchange in that response, spin-polarised): 62 min on 32 vCPUs (AMD EPYC).", "Together these used 33 vCPU-hours."]}}